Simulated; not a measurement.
{"formula": "MnNi6Rh", "space_group": "P4/mmm", "property": "optical response and colour of a metal", "method": {"name": "r²SCAN", "program": "dft", "known_error": "In our tests on 21 metals, its reflectance near 633 nm missed the measured one by 4 percentage points in the median, but by 19 to 28 in copper, TiN and AuAl₂, and in an earlier test by 38 in VN."}, "notes": ["The spectrum is that of independent particles, without local fields or spin–orbit coupling. The free electrons' damping isn't calculated, but taken as 0.1 eV. The transitions between bands are smeared by 0.1 eV, and their lifetimes, which would smooth peaks and dips, are left out.", "A reflectance is a flat surface's at normal incidence, and the colour is that of its mirror reflection in daylight. They and ε are means over polarisations. The film is free-standing and has that mean ε, and the sunlight is AM1.5G. The sphere is far smaller than the wavelength, and a value for a range is a mean over photon energy.", "These are the figures of the magnetic order that is given, and can change much with that order. The plasma energy and colour can be far off if the moments are false.", "The lowest plasmon is taken as the first energy at which ε₁ rises through zero with an ε₂ under 2, or under 5 if that zero is sharp.", "The remaining notes are on the crystal's structure and ground state.", "r²SCAN can give a metal moments that are too large, or that the real one lacks, and can choose the wrong order."], "caution": "The crystal's structure or ground state is in some doubt; see the notes after the results.", "values": {"unscreened_plasma_energy_of_free_electrons_eV": 5.83, "polarisation_of_plasmon_and_onset": "none, as they are those of the mean ε", "lowest_plasmon_eV": null, "interband_onset_eV": null, "reflectance_percent": {"450 nm": 63, "550 nm": 65, "633 nm": 65, "650 nm": 66}, "permittivity_at_633_nm": {"ε1": -9.8, "ε2": 26}, "interband_ε2": {"0.5 eV": 42, "0.75 eV": 49, "1 eV": 47, "1.25 eV": 40, "1.5 eV": 34, "2 eV": 25, "3 eV": 15, "5 eV": 5.6}, "plasmonic_quality_−ε1/ε2_at_633_nm": 0.38, "colour_CIELAB": {"L*": 84, "a*": 0, "b*": 1, "C*": 1}, "sunlight_absorbed_by_an_opaque_piece_percent": 31, "daylight_through_a_10_nm_film_percent": 18, "width_of_hyperbolic_range_eV": 0.0, "absorption_of_a_small_sphere_in_water_um2_per_um3": {"400 to 700 nm": 13, "700 to 1350 nm": 3.6}, "mean_interband_ε2_from_800_to_2500_nm": 43}, "structure": {"cell": {"a": 5.048, "c": 3.584}, "sites": [["Mn", "1a", 0, 0, 0], ["Ni", "2f", 0, 0.5, 0], ["Ni", "4k", 0.2501, 0.2501, 0.5], ["Rh", "1c", 0.5, 0.5, 0]], "relaxed_in": "r²SCAN", "starting_structure": "a calculated one from the Alexandria database"}, "ground_state": {"method": "r²SCAN", "program": "dft", "energy_above_hull_meV_per_atom": 23, "magnetic_order": "ferromagnetic"}, "notes_on_the_results": {"notes": ["The mean ε₁ first rises through zero at 8.50 eV, but with an ε₂ of 2.7 that is too damped to count as a plasmon. With such a loss a zero counts only if its width is under a fifth of its energy, and this one's width is more than that energy. The mean ε has no plasmon up to 24 eV.", "The mean ε₂ of the transitions between bands is already over 1 at 0.3 eV, the lowest energy that is looked at, so no onset is given.", "The absorption of a small sphere of it in water has no strong, clear peak between 0.5 and 5 eV, but rises to 90 μm² per μm³ by 5 eV. The sphere's plasmon needs ε₁ near −3.5 and a small ε₂.", "The remaining notes are on the crystal's structure and ground state.", "The ground state leaves out spin–orbit coupling, which is strong on Rh, and can change or remove the moments, and with them the order and any gap."]}, "run_times": {"this_property": ["r²SCAN single point with independent-particle optics (8 atoms, 900 k-points, 225-point k-mesh for the optics, 148 bands, k·p interpolation between the k-points, spin-polarised): 2.4 min on 4 vCPUs (AMD EPYC)."]}}